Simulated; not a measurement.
{"formula": "Al3H7S", "space_group": "P3m1", "property": "refractive index and optical absorption", "method": {"name": "r²SCAN+rVV10 by independent particles, moved to HSE06's gap, without excitons, local fields, phonons or spin–orbit coupling", "program": "dft", "known_error": "In our tests on 54 crystals with direct gaps over 1.2 eV, it missed the refractive index measured below the gap by 3% on average, while Abbe numbers were about a quarter too high, and absorption near the edge was often only half the measured."}, "notes": ["Local fields would lower the index and the absorption most for light polarised perpendicular to its layers. In our tests on four layered semiconductors, that index less the one within the layers was 0.2 to 0.6 too high, so a large birefringence may be half the real one, and a small one many times too small or of the wrong sign.", "Coordinates of k are in the reciprocal axes of the conventional cell.", "The remaining notes are on the crystal's structure and ground state.", "The gap in r²SCAN+rVV10 is typically 20 to 30% too narrow, by our tests."], "values": {"refractive_index_at_long_wavelengths": 1.84, "electronic_permittivity": 3.4, "refractive_index_at_589_nm": 1.89, "refractive_index_at_589_nm_by_polarisation": {"across c": 1.93, "along c": 1.8}, "birefringence_at_long_wavelengths": 0.113, "birefringence_at_589_nm": 0.129, "abbe_number": 26, "onset_of_direct_absorption_at_1_per_μm_eV": 4.85, "onset_above_band_gap_eV": 0.1, "onset_of_direct_absorption_at_10_per_μm_eV": 5.44, "direct_absorption_at_589_nm_per_μm": 0, "efficiency_of_an_ideal_solar_cell_0.5_μm_thick_by_direct_absorption_percent": 0.0}, "structure": {"cell": {"a": 5.569, "c": 5.407}, "sites": [["Al", "3d", 0.1674, 0.8326, 0], ["H", "1a", 0, 0, 0.2037], ["H", "3d", 0.4762, 0.5238, 0.1684], ["H", "3d", 0.8533, 0.1467, 0.8665], ["S", "1b", "1/3", "2/3", 0.6946]], "relaxed_in": "r²SCAN+rVV10", "starting_structure": "a calculated one from the Alexandria database"}, "ground_state": {"method": "r²SCAN+rVV10", "program": "dft", "energy_above_hull_meV_per_atom": 73, "magnetic_order": "none"}, "notes_on_the_results": {"notes": ["Every transition is moved up by 0.56 eV, which makes the least direct gap 4.77 eV, as in HSE06. The band gap in HSE06 is 4.75 eV, and without phonons nothing is absorbed between the two.", "The transition across r²SCAN+rVV10's least direct gap, at a point near k = (0.33, 0.33, 0.14), is weak: its Kane energy 2|p|²/m is 0.02 eV, as a mean over polarisations (0.02 across c and 0.00 along c). The first transition at that point whose mean Kane energy is 1 eV or more lies 2.38 eV higher.", "Some polarisation reaches 1 per μm at 4.83 eV, and at 5.17 eV all of them do, a spread of 0.34 eV. By axis, it is first reached at 4.83 eV across c and 5.17 eV along c.", "Up to 12 eV, the mean ε₂, smoothed by 0.1 eV, has peaks of 3.1 at 5.9 eV, 7.1 at 7.4 eV, 7.5 at 8.0 eV and 7.1 at 8.8 eV.", "The onsets share the error of HSE06's gap. In our tests on crystals other than halides to which it gave 4 to 6 eV, HSE06 missed 14 measured band gaps by 0.4 eV on average, nearly always too narrow, and 28 edges of absorption by as much, either way."]}, "run_times": {"this_property": ["HSE06 single point with band energies (11 atoms, 48 k-points, bands at 3 k-points): 9 s on 16 vCPUs (Intel Xeon).", "r²SCAN+rVV10 single point with independent-particle optics (11 atoms, 5×5×5 k-mesh, 44 bands, k·p interpolation between the k-points): 23 s on 4 vCPUs (Intel Xeon).", "r²SCAN+rVV10 single point with independent-particle optics (11 atoms, 5×5×5 k-mesh, 1 k-point for the optics, 20 empty bands): 16 s on 4 vCPUs (Intel Xeon).", "Together these used 5.0 vCPU-minutes."]}}